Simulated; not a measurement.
{"series": "Crystals of M(C8H20N3)H2 (C8H20N3 is CN(C)CC[N-]CCN(C)C)", "what_changes": "the metal M, or the crystal's form", "about": "These values are gathered from the members' own records, and the series may have further members that aren't given here. A pair of members is compared in the methods that have both. The methods disagree on it if two put it in opposite orders, each by more than any stated margin, and it's otherwise too close to tell if one is within that margin. Signs are counted likewise. A percentage is null where the mean size is within the margin. Agreement between methods doesn't show that they're right.", "quantities": [{"quantity": "the static energy of sublimation, in kJ/mol", "methods_and_checks": ["Plane-wave PAW DFT in VASP 6.6.1, at 520 eV, without spin–orbit coupling. rev-vdW-DF2 relaxed the crystal, with its cell and in its starting symmetry unless a mode at Γ proved clearly unstable, and the free molecule. r²SCAN-D4, r²SCAN+rVV10 and, in all but the dearest crystals, PBE0-D4 are single points on those structures. The compound is taken to stay this crystal and to evaporate whole: melting, other crystal forms, the loss of a ligand and decomposition weren't calculated, so a value doesn't show that it can be sublimed. In a check against measurements, rev-vdW-DF2 met our marks for enthalpies and temperatures, but missed our mark for changes between like compounds. They're mostly halides, carbonyls, cyclopentadienyls and β-diketonates, with no amide or alkoxide. Some vibrations, single points and gases' shapes were redone after its first scores. On 69 measured crystals the enthalpy's mean error was 13% in rev-vdW-DF2, 13% in r²SCAN-D4, 19% in r²SCAN+rVV10 and 11% in PBE0-D4, with biases of +8%, +3%, +17% and +3%. Part of that is the measurements', as two of one compound differ by 13% on average, in the 39 that have several. In rev-vdW-DF2 the change between 92 like pairs was off by 14 kJ/mol (81% of its mean size), with the right sign in 40 of the 53 changes of 10 kJ/mol or more. On 29, the kelvins at which a measured pressure is reached were off by 8%, 12%, 8% and 12%, in that order of methods, and the pressures by a mean 1.0, 1.6, 1.0 and 1.7 powers of ten. For the 16 metal-organics, hypothetical packings included, log10 of the calculated pressure over the measured one averaged +1.2, +1.9, +0.1 and +2.4, and 9 M(acac)3's entropies of sublimation were 12 to 20% too high, which r²SCAN+rVV10's high enthalpies offset. Hypothetical packings were off by 24% in 25 enthalpies and 15% in 6 temperatures, in rev-vdW-DF2. The worst temperature, ZrBr4's, was off by -44%."], "members": [{"member": "Al(C8H20N3)H2 in Pbcn, COD 7007543", "rev-vdW-DF2": 93.1, "r²SCAN-D4": 82.7, "r²SCAN+rVV10": 92.8, "PBE0-D4": 79.8}, {"member": "Ga(C8H20N3)H2 in Pbcn, COD 7100049", "rev-vdW-DF2": 88.8, "r²SCAN-D4": 82.2, "r²SCAN+rVV10": 90.7, "PBE0-D4": 81.2}], "agreement": {"margin": 2.0, "all methods": {"on_each_member's_sign": {"agree": 2, "disagree": 0}, "on_each_pair's_order": {"agree": 0, "disagree": 0, "too_close_to_tell": 1}}, "r²SCAN-D4 against rev-vdW-DF2": {"on_each_member's_sign": {"agree": 2, "disagree": 0}, "on_each_pair's_order": {"agree": 0, "disagree": 0, "too_close_to_tell": 1}, "mean_difference": -8.5, "mean_absolute_difference_as_percent_of_the_mean_size": 9.3, "mean_absolute_difference_in_changes_between_members_as_percent_of_their_mean_size": 88.4}, "r²SCAN+rVV10 against rev-vdW-DF2": {"on_each_member's_sign": {"agree": 2, "disagree": 0}, "on_each_pair's_order": {"agree": 1, "disagree": 0}, "mean_difference": 0.8, "mean_absolute_difference_as_percent_of_the_mean_size": 1.2, "mean_absolute_difference_in_changes_between_members_as_percent_of_their_mean_size": 51.2}, "PBE0-D4 against rev-vdW-DF2": {"on_each_member's_sign": {"agree": 2, "disagree": 0}, "on_each_pair's_order": {"agree": 0, "disagree": 0, "too_close_to_tell": 1}, "mean_difference": -10.4, "mean_absolute_difference_as_percent_of_the_mean_size": 11.5, "mean_absolute_difference_in_changes_between_members_as_percent_of_their_mean_size": 132.6}}}]}